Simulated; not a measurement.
{"formula": "Cs3Rh2H9", "space_group": "P6_3/mmc", "property": "spin–orbit splittings at the band edges", "method": {"name": "r²SCAN with spin–orbit coupling", "program": "dft", "known_error": "In our tests on 11 semiconductors with no atom heavier than tellurium, r²SCAN's split-off energies were typically 5% under the measured ones (in Carrier and Wei, arXiv:cond-mat/0403409), while its gaps are usually too narrow, and its spin splittings have had only one test against measurement (Sakano et al., arXiv:1205.3005)."}, "notes": ["The bands, and so the gap, were made self-consistent with spin–orbit coupling, with no atom moved.", "The crystal has an inversion, which with time reversal keeps every level twofold, so no band's spins are split.", "The remaining notes are on the crystal's structure and ground state.", "The gap in r²SCAN is typically 20 to 30% too narrow, by our tests."], "values": {"r²SCAN_gap_without_the_coupling_eV": 2.46, "r²SCAN_gap_with_the_coupling_eV": 2.46, "valence_top_at": "Γ", "conduction_bottom_at": "M", "valence_spin_splitting_meV": 0, "valence_spin_splitting_coefficient_α_eV_Å": 0, "conduction_spin_splitting_meV": 0, "conduction_spin_splitting_coefficient_α_eV_Å": 0}, "structure": {"cell": {"a": 6.286, "c": 15.351}, "sites": [["Cs", "2b", 0, 0, 0.25], ["Cs", "4f", "1/3", "2/3", 0.0896], ["Rh", "4f", "1/3", "2/3", 0.6678], ["H", "6h", 0.5429, 0.0858, 0.25], ["H", "12k", 0.2226, 0.4452, 0.6003]], "relaxed_in": "r²SCAN", "starting_structure": "a calculated one from the Alexandria database"}, "ground_state": {"method": "r²SCAN", "program": "dft", "energy_above_hull_meV_per_atom": 0, "magnetic_order": "none"}, "notes_on_the_results": {"notes": ["Without the coupling, neither edge is a threefold level that lies clear of the other bands, so no split-off energy is given."]}, "run_times": {"this_property": ["r²SCAN+SOC single point with band energies (28 atoms, 32 k-points, with a search for the band edges over many further k-points): 12 s on 16 vCPUs (AMD EPYC)."]}}